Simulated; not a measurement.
{"formula": "Ba2Zn3Si", "space_group": "Fmmm", "property": "relaxed structure and formation energy", "method": {"name": "r²SCAN", "program": "dft", "known_error": "On alloys and other crystals with few anions or none in our tests, it missed measured formation enthalpies by 0.05 eV per atom and volumes by 1.5% on average. Its competing phases and elements may have used any of our builds. Put on one zero, their energies agreed within 0.13 meV per atom in nine of ten, but about one magnetic run in fifty ended in another state."}, "notes": ["A learned potential took the relaxation's first steps, and DFT finished it. No distortion of lower symmetry was looked for, except any that an order of spins or orbitals brings, so the crystal may be unstable against one.", "The hull is built from a list of measured and predicted phases of these elements, in the same method. Most of those were relaxed by a learned potential and then loosely by DFT, which in a few left the potential's cell as it was.", "The states at the Fermi level are averaged over about 0.1 eV.", "A label such as Ba1 counts that element's sites, in the structure's order.", "The formation energy is relative to bcc Ba, hcp Zn and diamond Si.", "Our list of phases has no other structure of this formula, so none was compared."], "values": {"formation_energy_eV_per_atom": -0.316, "energy_above_hull_meV_per_atom": 43, "cohesive_energy_eV_per_atom": 2.51, "band_gap_eV": 0.0, "states_at_fermi_level_per_eV_per_atom": 0.4, "unenhanced_sommerfeld_coefficient_mJ_per_K2_per_mol_of_atoms": 0.93, "density_g_per_cm3": 4.99, "volume_Å3_per_atom": 27.69, "magnetic_order": "none", "dimensions_of_bonding": 3, "is_polar": false, "nearest_neighbours_Å": {"Zn–Si": 2.47, "Ba–Zn": 3.46}, "neighbours": {"Ba1": "8 Zn at 3.49 Å and 4 Si at 3.54 Å", "Ba2": "10 Zn (2 at 3.46, 4 at 3.48 and 4 at 3.60 Å) and 2 Si at 3.62 Å", "Zn1": "1 Si at 2.49 Å, 2 Zn at 2.75 Å and 6 Ba (2 at 3.46 and 4 at 3.49 Å)", "Zn2": "1 Si at 2.47 Å, 2 Zn at 2.61 and 2.75 Å and 6 Ba (2 at 3.48, 2 at 3.49 and 2 at 3.60 Å)", "Si": "3 Zn (2 at 2.47 and 1 at 2.49 Å) and 6 Ba (4 at 3.54 and 2 at 3.62 Å)"}, "lowest_mixture_of_other_formulas": [{"formula": "BaZn5", "space_group": "Cmcm", "share_of_atoms": 0.5, "formation_energy_eV_per_atom": -0.26, "structure_is_from": "the Materials Project"}, {"formula": "Ba2Si", "space_group": "Pnma", "share_of_atoms": 0.25, "formation_energy_eV_per_atom": -0.448, "structure_is_from": "the Materials Project"}, {"formula": "BaZnSi", "space_group": "P6_3/mmc", "share_of_atoms": 0.25, "formation_energy_eV_per_atom": -0.468, "structure_is_from": "the Materials Project"}], "energy_above_that_mixture_meV_per_atom": 43}, "structure": {"cell": {"a": 9.037, "b": 9.532, "c": 15.432}, "sites": [["Ba", "8f", 0.25, 0.25, 0.25], ["Ba", "8h", 0, 0.229, 0], ["Zn", "8i", 0, 0, 0.1742], ["Zn", "16n", 0.2364, 0, 0.4154], ["Si", "8i", 0, 0, 0.3354]], "relaxed_in": "r²SCAN", "before_relaxation": {"source": "a calculated one from the Alexandria database", "space_group": "Fmmm", "cell": {"a": 9.107, "b": 9.555, "c": 15.616}, "sites": [["Ba", "8f", 0.25, 0.25, 0.25], ["Ba", "8h", 0, 0.2295, 0], ["Zn", "8i", 0, 0, 0.174], ["Zn", "16n", 0.2358, 0, 0.4151], ["Si", "8i", 0, 0, 0.3347]]}}, "notes_on_the_results": {"notes": ["No lower state came from starting with parallel spins."]}, "run_times": {"relaxation_and_ground_state": ["The learned potential PET-MAD, first guess at the structure, which DFT may not use (12 atoms): 12 s on 4 vCPUs (AMD EPYC).", "r²SCAN single point, 5 runs (12 atoms): from 14 s (32 k-points, spin-polarised) to 38 s (288 k-points) on 4 vCPUs, summing to 2.2 min.", "r²SCAN relaxation (12 atoms, 128 k-points, 5 steps): 49 s on 4 vCPUs (Intel Xeon Platinum 8259CL).", "r²SCAN single point with band energies (12 atoms, 147 k-points, bands at 110 k-points): 24 s on 4 vCPUs (AMD EPYC 9R45).", "Together these used 14 vCPU-minutes."]}}